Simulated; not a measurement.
{"formula": "Sr2CaV2O8", "space_group": "R-3m", "property": "Seebeck coefficient against doping and temperature", "of": {"carriers": "holes"}, "method": {"name": "Boltzmann equation at a constant relaxation time, on HSE06's bands with spin–orbit coupling, as our own script fitted them to its levels and r²SCAN's", "program": "The DFT code and BoltzTraP2 26.3.1", "known_error": "In our only tests with gaps over 1 eV in r²SCAN, on three oxides and TiCoSb, whose gaps reach 2.2 eV, it fell short of all 14 measured coefficients, typically by a third."}, "notes": ["BoltzTraP2 interpolated the bands from 123 k-points that symmetry leaves distinct, and misses further points near the edges by about 2 meV.", "Each mass is that of one parabolic band with as many holes and the same conductivity or Seebeck coefficient.", "The values without an axis are for grains of all orientations side by side.", "While one sign of carrier conducts, the coefficient depends on how the relaxation time changes with energy, and not on its length. The second set of values has scattering in proportion to the density of states, which in doped crystals missed measurements by more, nearly always falling short, and sometimes had the wrong sign.", "Doping only moves the Fermi level in the static crystal's bands, which is crude at 10²¹ per cm³. Phonon drag and polarons are left out, and whether the crystal can be so doped or so heated isn't calculated.", "The remaining notes are on the crystal's structure and ground state.", "In our tests on thirteen oxides of pentavalent V, the gap in r²SCAN was from 13% narrower than the measured one to 30% wider, and more often wider."], "caution": "Some of these results are doubtful; see the notes after them.", "values": {"net_doping_per_cm3": [1e+18, 1e+19, 1e+20, 1e+21], "seebeck_coefficient_microvolt_per_K": {"300 K": [685, 487, 296, 149], "600 K": [800, 601, 404, 216], "900 K": [843, 644, 446, 250]}, "seebeck_coefficient_with_scattering_by_density_of_states_microvolt_per_K": {"300 K": [596, 398, 205, 62], "600 K": [713, 515, 319, 144], "900 K": [778, 579, 382, 193]}, "seebeck_coefficient_by_axis_microvolt_per_K": {"a": {"300 K": [671, 474, 282, 135], "600 K": [786, 588, 391, 205], "900 K": [835, 637, 439, 244]}, "c": {"300 K": [848, 650, 448, 222], "600 K": [859, 660, 461, 254], "900 K": [869, 671, 472, 270]}}, "conductivity_over_relaxation_time_1e18_per_ohm_m_s": {"300 K": [0.012, 0.12, 1.2, 10], "600 K": [0.0093, 0.093, 0.92, 8.7], "900 K": [0.0074, 0.074, 0.74, 7.0]}, "conductivity_over_relaxation_time_by_axis_1e18_per_ohm_m_s": {"a": {"300 K": [0.017, 0.17, 1.6, 13], "600 K": [0.011, 0.11, 1.1, 10], "900 K": [0.0087, 0.086, 0.86, 8.1]}, "c": {"300 K": [0.0028, 0.028, 0.31, 5.1], "600 K": [0.0051, 0.051, 0.52, 5.6], "900 K": [0.005, 0.05, 0.5, 5.0]}}, "fermi_level_below_the_valence_band_top_eV": {"300 K": [-0.14, -0.08, -0.02, 0.07], "600 K": [-0.35, -0.23, -0.11, 0.02], "900 K": [-0.58, -0.4, -0.23, -0.04]}, "conductivity_mass_in_electron_masses": {"300 K": [2.3, 2.4, 2.4, 2.8], "600 K": [3.0, 3.0, 3.0, 3.2], "900 K": [3.8, 3.8, 3.8, 4.0]}, "seebeck_mass_in_electron_masses": {"300 K": [4.4, 4.4, 4.6, 6.1], "600 K": [5.3, 5.4, 5.4, 5.5], "900 K": [5.0, 5.0, 5.0, 4.9]}, "highest_power_factor_over_relaxation_time_1e10_W_per_m_K2_s": {"300 K": 23, "600 K": 40, "900 K": 44}, "doping_at_that_power_factor_per_cm3": {"300 K": 1e+21, "600 K": 1e+21, "900 K": 1e+21}, "seebeck_coefficient_at_that_power_factor_microvolt_per_K": {"300 K": 149, "600 K": 216, "900 K": 250}, "gap_of_these_bands_eV": 5.24}, "structure": {"cell": {"a": 5.592, "c": 19.776}, "sites": [["Sr", "6c", 0, 0, 0.1997], ["Ca", "3a", 0, 0, 0], ["V", "6c", 0, 0, 0.4033], ["O", "6c", 0, 0, 0.3187], ["O", "18h", 0.1657, 0.8343, 0.0982]], "relaxed_in": "r²SCAN", "starting_structure": "a calculated one from the Open Quantum Materials Database"}, "ground_state": {"method": "r²SCAN", "program": "dft", "energy_above_hull_meV_per_atom": 18, "magnetic_order": "none"}, "notes_on_the_results": {"notes": ["The bands are r²SCAN's, corrected by a fit to HSE06's own levels at 36 k-points. Near the edges the fit misses a point that is left out of it by about 4 meV, on average.", "The bands have a gap of 5.24 eV, against a gap of 4.07 eV in r²SCAN with spin–orbit coupling.", "Within 0.3 eV of their top, the valence bands have maxima at Γ (one valley), at the zone-boundary point k = (0, 0, 1.5) (one valley, 0.07 eV lower), at the zone-boundary point k = (0, 0, 1.5) (one valley, 0.09 eV lower), at the zone-boundary point k = (0, 0, 1.5) (one valley, 0.23 eV lower) and further off at other points. Here k is in the reciprocal axes of the conventional cell. Valleys with a barrier of under 15 meV between them count as one.", "The highest power factor is sought among the dopings of 10¹⁷ to 10²¹ per cm³ that give the coefficient the carriers' own sign, and leave the Fermi level within 0.5 eV of the gap. At 300, 600 and 900 K it is still rising at one of those limits."]}, "run_times": {"this_property": ["r²SCAN+SOC single point with band energies, 4 runs (13 atoms, 4×4×4 k-mesh): from 6 s (bands at 5 k-points) to 29 s (bands at 109 k-points) on 16 vCPUs, summing to 54 s.", "Gaussian-process model of a hybrid's correction to the bands, 3 runs: 1 to 2 s each on 4 vCPUs (Intel Xeon), summing to 5 s.", "HSE06+SOC single point with band energies, 2 runs (13 atoms, 25 k-points, light settings): 68 s (bands at 18 k-points) and 69 s (bands at 13 k-points) on 16 vCPUs.", "BoltzTraP2, band interpolation and Boltzmann transport (13 atoms, 12 bands, 123 irreducible k-points): 6 s on 4 vCPUs (Intel Xeon).", "BoltzTraP2, band interpolation and search for valleys (13 atoms, 12 bands, 123 irreducible k-points): 3 s on 4 vCPUs (Intel Xeon).", "Together these used 52 vCPU-minutes."]}}